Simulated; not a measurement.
{"formula": "BaSrRhP", "space_group": "Amm2", "property": "orbital make-up of the electronic states", "method": {"name": "r²SCAN+rVV10, with Löwdin's projections of the states", "program": "our DFT code", "known_error": "In our tests on 61 crystals, our DFT code and VASP agreed within 0.05 eV on a centre and 1 point on a share nine times in ten, but another choice of orbitals often changes a share by 10 to 60% of itself, and typically moves a centre by 0.1 eV, or by 0.3 for an early metal's d and 0.7 for a metal's p."}, "notes": ["Our DFT code projects the states on free atoms' orbitals, made orthogonal by Löwdin's method, and our own script averages over energy, so counts and shares are approximate.", "A shell's centre is the mean energy of the middle 80% of its filled states, over all its element's atoms, and its marks are the means around their 10% and 90% points. Its count includes its share of the bonds, so a formally empty shell has one too.", "Energies are from the Fermi level, and states are counted down to −12 eV, or −17 for Ba 5p and P 3p. A shell may have gaps between its marks, so its centre is a mean and needn't be a level. Weight in a distant band can pull a mark far out, and the centre too.", "Densities of states are of both spins, and are converged to about 5%, except beside narrow peaks and in dips. Those at the Fermi level are averaged over about 0.1 eV, so beside a steep edge they take in its tail.", "The rest of the states lies in shells that aren't named, such as most elements' outer s, or in no orbital, as between the atoms. Most metals' empty p shells aren't projected on, so their neighbours' counts and shares take in part of that weight.", "The empty d shells of Ba and Sr are projected on for the shares, and not for the counts.", "The d shells of Ba and Sr are wide enough to take in part of the neighbours' states, so their weight at the Fermi level can be too high.", "These states are calculated without spin–orbit coupling, which would split Ba 5p."], "caution": "The crystal's structure or ground state is in some doubt; see the notes after the results.", "structure": {"cell": {"a": 4.543, "b": 4.72, "c": 9.896}, "sites": [["Ba", "2a", 0, 0, 0], ["Sr", "2b", 0.5, 0, 0.2981], ["Rh", "2a", 0, 0, 0.6977], ["P", "2b", 0.5, 0, 0.614]], "relaxed_in": "r²SCAN+rVV10", "starting_structure": "a calculated one from the Alexandria database"}, "values": {"filled_shells": {"Ba 5p": {"electrons_per_atom": 5.9, "centre_eV": -13.97, "lower_mark_eV": -14.1, "upper_mark_eV": -13.6}, "Rh 4d": {"electrons_per_atom": 8.8, "centre_eV": -2.13, "lower_mark_eV": -3.8, "upper_mark_eV": -1.0}, "P 3p": {"electrons_per_atom": 4.5, "centre_eV": -2.98, "lower_mark_eV": -4.4, "upper_mark_eV": -0.8}}, "states_at_the_fermi_level_per_eV_per_atom": 0.13, "mean_states_per_eV_per_atom_in_ranges_from_the_fermi_level": {"−1.5 to 0 eV": 0.68, "−0.3 to 0 eV": 0.19, "0 to 0.3 eV": 0.2, "0 to 1.5 eV": 0.61}, "shares_at_the_fermi_level_percent": {"Rh 4d": 34, "Ba 5d": 26, "P 3p": 17, "Sr 4d": 14, "the rest": 10}, "states_at_the_fermi_level_per_eV_per_atom_of_its_element": {"Ba 5d": 0.14, "Sr 4d": 0.073, "Rh 4d": 0.18, "P 3p": 0.091}}, "ground_state": {"method": "r²SCAN+rVV10", "program": "our DFT code", "energy_above_hull_meV_per_atom": 35, "magnetic_order": "none"}, "notes_on_the_results": {"notes": ["Within 1.5 eV of the Fermi level the density of states, per eV and atom and averaged over about 0.1 eV, is highest (1.76) at −1.35 eV. It stays above half of that from −2.58 to −1.12 eV, which reaches beyond those 1.5 eV. Within 1.5 eV of the Fermi level it is lowest (0.11) at −0.05 eV.", "The remaining notes are on the crystal's structure and ground state.", "The ground state's bands, in r²SCAN+rVV10, touch or overlap only slightly, and that functional can close a real gap."]}, "run_times": {"this_property": ["Our DFT code, r²SCAN+rVV10 single point with density of states, 2 runs (4 atoms, 8×8×8 k-mesh, 3,840-point k-mesh for the density of states): 40 to 45 s each on 16 vCPUs (Intel Xeon).", "Of these, the runs added for the analysis of the shells (methods run: r²SCAN+rVV10) used 11 vCPU-minutes.", "Of these, the runs added for the analysis of the Fermi level (methods run: r²SCAN+rVV10) used 12 vCPU-minutes.", "A calculation may also rest on runs that weren't added for it."]}}